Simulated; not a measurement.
{"formula": "Li2Mo4O13", "space_group": "P-1", "property": "effective masses", "method": {"name": "r²SCAN without spin–orbit coupling or phonons, as the bare bands' conductivity masses, averaged over each edge's carriers at 300 K", "program": "The DFT code and BoltzTraP2 26.3.1"}, "notes": ["A carrier's mass is the harmonic mean over directions.", "The distance to the next band is the least at one k-point, among the states within 0.1 eV of the edge.", "A density-of-states mass gives the effective density of states at 300 K, and can lie under the conductivity mass where a band isn't parabolic.", "Values are capped at 50 mₑ. A heavier mass is only rough, and the interpolation's noise can make it far too light.", "Coordinates of k are in the reciprocal axes of the conventional cell.", "The remaining notes are on the crystal's structure and ground state.", "The gap in r²SCAN is typically 20 to 30% too narrow, by our tests."], "caution": "Some of these results are doubtful; see the notes after them.", "structure": {"cell": {"a": 8.239, "b": 8.572, "c": 11.46, "alpha": 96, "beta": 109.55, "gamma": 95.28}, "sites": [["Li", "2i", 0.1964, 0.4854, 0.0001], ["Li", "2i", 0.282, 0.1201, 0.625], ["Li", "2i", 0.3227, 0.9192, 0.3694], ["Mo", "2i", 0.0092, 0.4185, 0.6366], ["Mo", "2i", 0.0357, 0.2082, 0.3599], ["Mo", "2i", 0.1475, 0.8412, 0.0306], ["Mo", "2i", 0.3548, 0.7707, 0.6344], ["Mo", "2i", 0.3833, 0.5623, 0.3619], ["Mo", "2i", 0.4548, 0.1777, 0.9646], ["O", "1a", 0, 0, 0], ["O", "2i", -0.001, 0.328, 0.0046], ["O", "2i", 0.0459, 0.8249, 0.7999], ["O", "2i", 0.0902, 0.4333, 0.7934], ["O", "2i", 0.108, 0.271, 0.5786], ["O", "2i", 0.1242, 0.6008, 0.6], ["O", "2i", 0.1696, 0.4109, 0.3834], ["O", "2i", 0.1629, 0.8914, 0.6116], ["O", "2i", 0.1827, 0.0773, 0.4059], ["O", "2i", 0.2271, 0.8738, 0.1905], ["O", "2i", 0.221, 0.7006, 0.409], ["O", "2i", 0.2981, 0.5181, 0.2049], ["O", "2i", 0.3181, 0.7109, -0.0009], ["O", "2i", 0.35, 0.9971, 0.0067], ["O", "2i", 0.3519, 0.3291, 0.002], ["O", "2i", 0.3762, 0.1437, 0.8044], ["O", "2i", 0.4312, 0.7789, 0.7916], ["O", "2i", 0.464, 0.5917, 0.5853], ["O", "2i", 0.4724, 0.2702, 0.6133], ["O", "2i", 0.4742, 0.9222, 0.5994]], "relaxed_in": "r²SCAN", "starting_structure": "a calculated one from the Materials Project"}, "values": {"electron_mass_mₑ": 5.6, "electron_masses_by_direction_mₑ": {"along b": 2.3, "at 4° from a": 9.5, "normal to the ab plane": "over 50"}, "electron_density_of_states_mass_mₑ": 7.6, "effective_density_of_conduction_states_at_300_K_per_cm3": 5.3e+20, "conduction_bottom_at": "near k = (−0.2, 0.08, 0.25)", "distance_to_the_next_conduction_band_eV": 0.04, "hole_mass_mₑ": 5.0, "hole_masses_by_direction_mₑ": {"at 15° from a": 3.1, "at 17° from the normal to the ac plane": 3.6, "normal to the ab plane": "over 50"}, "hole_density_of_states_mass_mₑ": 4.5, "effective_density_of_valence_states_at_300_K_per_cm3": 2.4e+20, "valence_top_at": "zone-boundary point k = (0, 0, 0.5)", "distance_to_the_next_valence_band_eV": 0.03}, "ground_state": {"method": "r²SCAN", "program": "dft", "energy_above_hull_meV_per_atom": 9, "magnetic_order": "none"}, "notes_on_the_results": {"notes": ["Electrons, whose edge lies at a point near k = (−0.2, 0.08, 0.25): 2.34 mₑ along b, 9.49 at 4° from a and 650 normal to the ab plane, with a harmonic mean of 5.62. Their density-of-states mass, with all bands and valleys, is 7.63 mₑ. At the edge's own wavevector, the next band lies 0.12 eV higher. Among the states within 0.1 eV of the edge, that vertical distance falls to about 0.04 eV.", "Holes, whose edge lies at the zone-boundary point k = (0, 0, 0.5): 3.13 mₑ at 15° from a, 3.64 at 17° from the normal to the ac plane and 1300 normal to the ab plane, with a harmonic mean of 5.04. Their density-of-states mass, with all bands and valleys, is 4.53 mₑ. At the edge's own wavevector, the next band lies 0.15 eV lower. Among the states within 0.1 eV of the edge, that vertical distance falls to about 0.03 eV."], "on_the_method": {"known_error": "We have no test on bands as narrow as its electrons' and holes', whose masses depend strongly on the functional, and whose real carriers often hop as small polarons."}}, "run_times": {"this_property": ["r²SCAN single point with band energies, 5 runs (57 atoms, 12 k-points): from 12 s (bands at 1 k-point) to 2.5 min (bands at 291 k-points) on 16 vCPUs (AMD EPYC), summing to 7.3 min.", "BoltzTraP2, band interpolation and Boltzmann transport (57 atoms, 13 bands, 301 irreducible k-points): 5 s on 4 vCPUs (AMD EPYC).", "Together these used 1.9 vCPU-hours."]}}